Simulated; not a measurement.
{"formula": "AgMnPtO6", "space_group": "C2/c", "property": "altermagnetism and spin splitting", "method": {"name": "r²SCAN", "program": "dft", "known_error": "Its classing of a given order agreed with a second analysis for all 137 antiferromagnets in our tests, so it is as sure as the calculated order and structure."}, "notes": ["In the calculated order, spins are opposed in all of the Mn–Mn pairs at 5.00 Å and in none at 5.14 Å. The real crystal's pattern can be another.", "The values leave out spin–orbit coupling.", "The remaining notes are on the crystal's structure and ground state.", "Without a U, r²SCAN can turn an insulating oxide or halide with moments into a metal.", "r²SCAN can give a metal moments that are too large, or that the real one lacks, and can choose the wrong order."], "caution": "The crystal's structure or ground state is in some doubt; see the notes after the results.", "values": {"is_altermagnet": false, "largest_spin_moment_within_a_sphere_μB": 2.32}, "structure": {"cell": {"a": 5.141, "b": 8.581, "c": 9.105, "beta": 95.93}, "sites": [["Ag", "4a", 0, 0, 0], ["Mn", "4e", 0, 0.336, 0.25], ["Pt", "4e", 0, 0.668, 0.25], ["O", "8f", 0.1135, 0.4941, 0.137], ["O", "8f", 0.1596, 0.1848, 0.1333], ["O", "8f", 0.1768, 0.179, 0.6322]], "relaxed_in": "r²SCAN", "starting_structure": "a calculated one from the Alexandria database"}, "ground_state": {"method": "r²SCAN", "program": "dft", "energy_above_hull_meV_per_atom": 125, "magnetic_order": "antiferromagnetic"}, "notes_on_the_results": {"notes": ["It isn't an altermagnet, since a translation takes one spin's atoms to the other's, which makes the two spins' bands the same at every k-point. None of the orders that were searched is one.", "The remaining notes are on the crystal's structure and ground state.", "The crystal's relaxation began in space group P-31c with 18 atoms in the primitive cell, and didn't keep that symmetry.", "Against the structure on which the magnetic orders were first compared, the lowest one's relaxation strains the crystal by up to 6.4% and shifts atoms by up to 0.10 Å."]}}